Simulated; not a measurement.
{"formula": "ZnGa2Te3Se", "space_group": "P1", "property": "relaxed structure and formation energy", "method": {"name": "r²SCAN+rVV10", "program": "dft", "known_error": "On compounds with a large volume per atom in our tests, it missed measured formation enthalpies by 0.06 eV per atom and volumes by 1.7% on average. Its competing phases and elements may have used one too. Put on one zero, their energies agreed within 0.13 meV per atom in nine of ten, but about one magnetic run in fifty ended in another state."}, "notes": ["A learned potential took the relaxation's first steps, and DFT finished it. No distortion of lower symmetry was looked for, except any that an order of spins or orbitals brings, so the crystal may be unstable against one.", "The values with spin–orbit coupling rest on a further run, with no atom moved. All the others leave it out.", "The hull is built from a list of measured and predicted phases of these elements, in the same method. Most of those were relaxed by a learned potential and then loosely by DFT, which in a few left the potential's cell as it was.", "A label such as Ga1 counts that element's sites, in the structure's order.", "Our list of phases has no other structure of this formula, so none was compared.", "The gap in r²SCAN+rVV10 is typically 20 to 30% too narrow, by our tests.", "With spin–orbit coupling a gap in r²SCAN+rVV10 is usually too narrow, so it needn't be nearer the real one than the gap without."], "values": {"formation_energy_eV_per_atom": -0.513, "energy_above_hull_meV_per_atom": 12, "cohesive_energy_eV_per_atom": 3.08, "band_gap_eV": 1.38, "gap_is_direct": false, "least_direct_gap_eV": 1.58, "density_g_per_cm3": 5.55, "volume_Å3_per_atom": 28.49, "magnetic_order": "none", "formation_energy_with_spin_orbit_eV_per_atom": -0.507, "band_gap_with_spin_orbit_eV": 1.17, "least_direct_gap_with_spin_orbit_eV": 1.37, "dimensions_of_bonding": 3, "is_polar": true, "nearest_neighbours_Å": {"Ga–Se": 2.44, "Zn–Se": 2.48, "Ga–Te": 2.62}, "neighbours": {"Zn": "1 Se at 2.48 Å and 3 Te (2 at 2.64 and 1 at 2.65 Å) [ZnSeTe₃ tetrahedron, angles 106 to 114°]", "Ga1 and Ga2": "1 Se at 2.44 Å and 3 Te at 2.62 to 2.63 Å [GaSeTe₃ tetrahedron, angles 103 to 118°]", "Te1, Te2 and Te3": "2 Ga at 2.62 to 2.63 Å and 1 Zn at 2.64 to 2.65 Å", "Se": "2 Ga at 2.44 Å and 1 Zn at 2.48 Å"}, "shortest_distances_of_other_pairs_Å": {"Ga–Ga": 3.94, "Zn–Ga": 3.95}, "lowest_mixture_of_other_formulas": [{"formula": "ZnGa2Te4", "space_group": "I-4", "share_of_atoms": 0.75, "formation_energy_eV_per_atom": -0.447, "structure_is_from": "the Materials Project"}, {"formula": "ZnGa2Se4", "space_group": "I-4", "share_of_atoms": 0.25, "formation_energy_eV_per_atom": -0.76, "structure_is_from": "the Materials Project"}], "energy_above_that_mixture_meV_per_atom": 12}, "structure": {"cell": {"a": 5.868, "b": 5.879, "c": 7.085, "alpha": 114.37, "beta": 113.48, "gamma": 90.86}, "sites": [["Zn", "1a", 0, 0, 0], ["Ga", "1a", 0.5206, 0.5226, 0.0012], ["Ga", "1a", 0.7549, 0.2819, 0.5158], ["Te", "1a", 0.1411, 0.121, 0.735], ["Te", "1a", 0.3788, 0.88, 0.2753], ["Te", "1a", 0.9136, 0.4189, 0.2733], ["Se", "1a", 0.6231, 0.6417, 0.7478]], "relaxed_in": "r²SCAN+rVV10", "before_relaxation": {"source": "a calculated one from the Open Quantum Materials Database", "space_group": "P1", "cell": {"a": 5.944, "b": 5.957, "c": 7.179, "alpha": 114.38, "beta": 113.36, "gamma": 90.95}, "sites": [["Zn", "1a", 0, 0, 0], ["Ga", "1a", 0.5205, 0.5221, 0.0012], ["Ga", "1a", 0.7559, 0.2801, 0.5151], ["Te", "1a", 0.1426, 0.1171, 0.733], ["Te", "1a", 0.3767, 0.8784, 0.2765], ["Te", "1a", 0.9169, 0.4218, 0.2747], ["Se", "1a", 0.6215, 0.6417, 0.7459]]}}, "notes_on_the_results": {"notes": ["Through its 3 Te and 1 Se, Zn shares corners with 8 Ga. Through its 3 Te and 1 Se, each Ga shares corners with 4 Zn and 4 Ga (Ga–Se/Te–Ga 105 to 108°).", "The formation energy is relative to hcp Zn, α-Ga, trigonal Te and trigonal Se.", "No moments survive from a start with parallel spins.", "The band gap is indirect, from Γ to the zone-boundary point k = (0.5, 0.5, −0.5). The least direct gap lies at Γ. Here k is in the reciprocal axes of the conventional cell."]}, "run_times": {"relaxation_and_ground_state": ["The learned potential PET-MAD, first guess at the structure, which DFT may not use (7 atoms): 12 s on 4 vCPUs (Intel Xeon).", "r²SCAN+rVV10 single point, 2 runs (7 atoms): 11 s (36 k-points) and 29 s (4×4×4 k-mesh, spin-polarised) on 4 vCPUs (AMD EPYC).", "r²SCAN+rVV10 single point (7 atoms, 240 k-points): 12 s on 16 vCPUs (AMD EPYC).", "r²SCAN+rVV10 relaxation (7 atoms, 4×4×4 k-mesh, 5 steps): 12 s on 16 vCPUs (AMD EPYC).", "r²SCAN+rVV10 single point with band energies (7 atoms, 4×4×4 k-mesh, bands at 196 k-points): 16 s on 16 vCPUs (AMD EPYC).", "r²SCAN+rVV10 single point with band energies (7 atoms, 4×4×4 k-mesh, bands at 29 k-points): 22 s on 4 vCPUs (AMD EPYC).", "r²SCAN+rVV10+SOC single point with band energies, 2 runs (7 atoms, 36 k-points): 12 s (bands at 11 k-points) and 16 s (with a search for the band edges over many further k-points) on 16 vCPUs (AMD EPYC).", "Together these used 23 vCPU-minutes."]}}